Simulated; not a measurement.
{"formula": "AuPSe", "space_group": "Pca2_1", "property": "electric field gradients and quadrupole couplings", "method": {"name": "r²SCAN+rVV10", "program": "dft", "known_error": "These runs use's own PAW data, which differ from the ground state's."}, "notes": ["The gradients are for atoms at rest. Vzz is the tensor's principal value of largest size. A coupling is the size of eQVzz/h, for the isotope's tabulated quadrupole moment Q (Stone, IAEA, INDC(NDS)-0833, 2021).", "Spin–orbit coupling is left out, which can move the gradients at and beside Au. In our tests it moved some heavy elements' by next to nothing, and Bi's in Bi₂Se₃ by over half."], "caution": "Some of these results are doubtful; see the notes after them.", "values": {"sites": {"Au": {"Vzz_1e21_V_per_m2": 24.1, "asymmetry": 0.18, "Vzz_axis": "at 89° to its shortest bond (to P)", "isotope": "197Au", "quadrupole_coupling_size_MHz": 319, "highest_NQR_line_MHz": 160}, "P": {"Vzz_1e21_V_per_m2": 7.37, "asymmetry": 0.79}, "Se": {"Vzz_1e21_V_per_m2": -19.2, "asymmetry": 0.93}}}, "structure": {"cell": {"a": 7.961, "b": 5.852, "c": 5.685}, "sites": [["Au", "4a", 0.0022, 0.2317, 0], ["P", "4a", 0.0927, 0.1363, 0.3881], ["Se", "4a", 0.0931, 0.6418, 0.0922]], "relaxed_in": "r²SCAN+rVV10", "starting_structure": "a calculated one from the Alexandria database"}, "ground_state": {"method": "r²SCAN+rVV10", "program": "dft", "energy_above_hull_meV_per_atom": 61, "magnetic_order": "none"}, "notes_on_the_results": {"notes": ["By Löwdin's projections in the DFT code, Au's d orbitals hold 9.47 electrons, and dxy + dx²−y² − (dxz + dyz)/2 − dz² is −0.34, with z along the axis of Vzz. These counts move charge from anions to cations, so they compare only between sites with like neighbours, and to about 0.03 electron. A positive imbalance makes Vzz more positive, but uneven p orbitals, which aren't counted, often outweigh it.", "The gradient at Au is less sure than the known error says. Those of linear gold(I) were 11 to 38% too small, and those of square-planar gold(III) up to 1.9 mm/s off, most of all where the measured one is near zero.", "Where the asymmetry is near 1, Vzz's sign and axis say little.", "The remaining notes are on the crystal's structure and ground state.", "In r²SCAN+rVV10, a gap as narrow as this crystal's is often half the real one, or less."]}, "run_times": {"this_property": ["r²SCAN+rVV10 single point with electric field gradients (12 atoms, 150 k-points): 23 s on 4 vCPUs (Intel Xeon).", "r²SCAN+rVV10 single point (12 atoms, 150 k-points): 54 s on 4 vCPUs (AMD EPYC).", "Together these used 5.1 vCPU-minutes."]}}